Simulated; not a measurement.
{"film": "amorphous Y₂Si₂O₇", "guest": "Ni", "charge": "0", "method": "Plane-wave PAW DFT in our DFT code, at Γ, in fixed periodic cells with one added atom of the guest. Many starts were proposed by a learned potential, and r²SCAN found every structure here, with a cutoff of 330 eV, coarse grids and a held total spin. Energies are single points at those structures, with a free spin and the program's search for lower electronic states, in r²SCAN, r²SCAN+rVV10 and PBEsol at 570 eV, and in HSE06 and DD-PBE0 at 510 eV. (The cutoffs are smooth, and the program's warnings quote their upper ends, 10% higher.) Another method may prefer another site, spin or path than r²SCAN's. DD-PBE0 is PBE0 with 1/ε∞ of exact exchange, here 0.32. A full shell with a wide gap was tested for a magnetic state only in r²SCAN. There is no spin–orbit coupling, and no thermal or zero-point term. A cell's highest filled and lowest empty Kohn–Sham levels are given where they lie at the guest, shifted for its images, which can put them outside the gap.", "cells": "The film is modelled by 5 periodic cells, with no surface, which were chosen from 8 for a low energy and a wide gap. They were quenched from the melt, with springs to keep hot anions from pairing: 5 by the learned potential NEP89, under 1 GPa, at a median of about 9 K/ps. The learned potential PET-MAD-S 1.6 then annealed each briefly and kept whichever of 210 or more local disturbances lowered it, and r²SCAN+rVV10 relaxed it to zero stress. This record uses 2 of them.", "check_against_measurements": "This film and charge haven't been checked. In the method's main check, which it missed, singly charged ions' barriers in SiO₂ and As₂Se₃ were about a quarter too low. Six looser comparisons were from 56% too low to 31% too high, and four disputed or doubtful measurements were missed by factors of 2 to 9.", "known_errors": "Cells' barriers scatter by a median 21% of their mean. A missed chain leaves a barrier too high, and a missed site too low. Searched twice as hard from another seed, 11 barriers under 2.8 eV moved by a mean of 7% (37% at worst). Higher ones are usually too high: 11 moved by a mean of 12% (39% at worst), mostly downwards. The RPA, at r²SCAN's structures, differed from 113 full shells' barriers by a mean of 4%, and VASP's r²SCAN from 14 barriers by 1%. In cells four times as large, 9 barriers at charge +1 moved by a mean of 1.4%, and 3 other saddles weren't found again. Real films have rarer and deeper traps, and other defects, than a few small cells do.", "film_alone": {"atoms_in_a_cell": {"O": 70, "Si": 20, "Y": 20}, "density_g_per_cm3": 4.04, "r²SCAN_permittivity_at_Γ_as_a_median_of_three_cells": {"static": 10.99, "optical": 3.09}, "gap_at_Γ_eV": {"r²SCAN": 4.9, "r²SCAN+rVV10": 4.79, "PBEsol": 4.26, "HSE06": 6.02, "DD-PBE0": 7.46}}, "definitions": "A cell's barrier is the highest top on the lowest chain of hops found that takes the guest from its lowest site to a site at least 10 Å away, and counts from the lowest site. The search, in r²SCAN, pulled the guest from the low sites in many directions, ran elastic bands between some of them, converged the saddles that mattered, and relaxed to both sides of each. The other methods were run only at the first site and r²SCAN's one or two highest tops, so they can miss their own highest. It's that atom's own barrier, with no field and no other defect. The charge is the whole cell's, and the barrier has no correction for its images. The film's strain energy is that of its atoms as they stand, with the guest taken away, over the untouched film. Its lasting change compares the last site with the first, each emptied and relaxed. Two of the film's atoms count as bonded up to 0.33 Å over their covalent radii's sum, unless both are Si, Ge, B or P and they share two or more N, O or C neighbours. A bond is listed as broken or made only if their distance also changes by over 0.5 Å, and a metal's contacts with metals, Si or Ge aren't listed.", "this_charge's_mean_energy_over_the_stablest_at_mid-gap_eV": {"r²SCAN": 1.97, "HSE06": 2.91}, "methods_spread_percent_of_r²SCAN's": 9, "methods_agree_on_the_cells'_order": true, "rates": {"about": "log₁₀ of the rate a second of such a move, from each method's mean barrier, with an assumed prefactor of 10¹³ a second, no field, and the film and the charge unchanged. An error of 0.2 eV is 1.5 powers of ten at 400 °C.", "100 °C": {"r²SCAN": -10.6, "r²SCAN+rVV10": -10.8, "PBEsol": -8.7, "HSE06": -9.4, "DD-PBE0": -9.6, "r²SCAN's_slowest_and_fastest_cells": [-14.2, -7.0]}, "400 °C": {"r²SCAN": -0.1, "r²SCAN+rVV10": -0.2, "PBEsol": 0.9, "HSE06": 0.6, "DD-PBE0": 0.5, "r²SCAN's_slowest_and_fastest_cells": [-2.1, 1.9]}}, "by_cell": {"cell 1": {"search": "327 pulls and 19 bands met 104 sites and 30 converged saddles, in 7,936 force calls, of which the last 3,946 gained little or nothing.", "r²SCAN": {"lowest_site": {"film's_bonds_changed": {"broken": {"Si–O": 1}}, "neighbours_Å": "O 1.78, O 1.83, Si 2.17", "guest's_Bader_charge_e": 0.01, "cell's_moment_μB": 0, "highest_filled_level": {"over_the_film's_valence_edge_eV": 1.89, "share_on_the_guest": 0.8}, "lowest_empty_level": {"over_the_film's_valence_edge_eV": 4.29, "share_on_the_guest": 0.41}, "film's_strain_energy_eV": 3.21}, "highest_top": {"distance_from_the_lowest_site_Å": 3.6, "film's_bonds_changed_since_then": {"broken": {"Y–O": 3}, "made": {"Si–O": 1, "Y–O": 1}}, "neighbours_Å": "O 1.83, O 1.95, O 2.01, Y 2.70", "guest's_Bader_charge_e": 0.16, "cell's_moment_μB": 0, "highest_filled_level": {"over_the_film's_valence_edge_eV": 3.4, "share_on_the_guest": 0.8}, "film's_strain_energy_eV": 1.11, "atoms_within_3.6_Å_of_the_guest_xyz": "O -0.75 1.04 -1.30; O 0.31 -1.91 0.24; O 1.17 0.46 1.57; Y 1.38 2.32 -0.05; Y 0.44 -0.23 -2.71; Si -2.25 1.36 -0.86; Y -1.35 -1.60 1.83; O -2.52 1.25 0.71; Y 2.66 -1.11 0.59; O 2.42 -0.86 -1.70; Si 0.60 0.92 3.00; O 1.67 1.67 -2.20; Si 0.70 -3.03 -0.85; O -2.83 -1.69 0.20; O 3.28 1.20 0.33; O -0.54 -0.10 3.49"}, "hops": [{"top_eV": 2.01, "neighbours_at_the_top_Å": "O 1.83, O 1.95, O 2.01, Y 2.70", "next_site_eV": 1.26, "neighbours_there_Å": "O 1.82, O 1.84, O 2.30, Y 2.54, Y 2.81", "guest_moves_Å": 3.9, "film's_largest_move_Å": 0.9, "lesser_sites_passed": 4}, {"top_eV": 1.78, "neighbours_at_the_top_Å": "O 1.88, O 1.98, O 2.10, Y 2.62, Y 2.69", "next_site_eV": 1.09, "neighbours_there_Å": "O 1.82, O 1.88, Y 2.63, Y 3.02, Y 3.11", "guest_moves_Å": 2.3, "film's_largest_move_Å": 0.6, "lesser_sites_passed": 1}, {"top_eV": 1.96, "neighbours_at_the_top_Å": "O 1.92, O 2.26, Y 2.66, Y 2.93", "next_site_eV": 0.91, "neighbours_there_Å": "O 1.90, O 1.94, Y 2.45", "guest_moves_Å": 2.2, "film's_largest_move_Å": 0.3, "lesser_sites_passed": 1}, {"top_eV": 1.56, "neighbours_at_the_top_Å": "O 1.93, O 2.14, O 2.18, Y 2.39", "next_site_eV": 0.8, "neighbours_there_Å": "O 1.85, O 1.88, Y 2.57", "guest_moves_Å": 1.7, "film's_largest_move_Å": 0.4}, {"top_eV": 1.6, "top_is": "the highest point of a pull or a band, as no saddle converged", "neighbours_at_the_top_Å": "O 1.87, O 2.07, Y 2.78", "next_site_eV": 0.31, "neighbours_there_Å": "O 1.82, O 1.84, Y 2.71, Y 2.73", "guest_moves_Å": 2.5, "film's_largest_move_Å": 0.2}, {"top_eV": 1.67, "neighbours_at_the_top_Å": "O 1.89, O 2.04, O 2.27, Si 2.39, Y 2.54, Y 2.73, Y 2.76", "next_site_eV": 1.56, "neighbours_there_Å": "O 1.93, O 2.00, O 2.19, Si 2.37, O 2.46, Y 2.54, Y 2.71", "guest_moves_Å": 1.4, "film's_largest_move_Å": 0.5}], "film's_bonds_changed_at_the_end": {"made": {"Si–O": 1}}, "lasting_change_in_the_film_eV": 0.0}}, "cell 2": {"search": "277 pulls and 10 bands met 185 sites and 52 converged saddles, in 11,432 force calls, of which the last 4,397 gained little or nothing.", "r²SCAN": {"lowest_site": {"film's_bonds_changed": {"broken": {"Y–O": 17, "Si–O": 3}, "made": {"Y–O": 19, "Si–O": 2}}, "neighbours_Å": "O 1.97, O 2.03, O 2.04, Si 2.17", "guest's_Bader_charge_e": 0.27, "cell's_moment_μB": 0, "highest_filled_level": {"over_the_film's_valence_edge_eV": 1.95, "share_on_the_guest": 0.88}, "lowest_empty_level": {"over_the_film's_valence_edge_eV": 3.98, "share_on_the_guest": 0.5}, "film's_strain_energy_eV": 3.9, "atoms_within_3.6_Å_of_the_guest_xyz": "O -0.24 1.55 -1.20; O 0.22 -1.54 1.30; O 1.98 0.45 0.24; Si -1.99 -0.76 -0.43; O 0.32 -0.96 -2.37; Y 1.31 2.54 0.05; O -2.04 -2.20 0.44; Y 2.52 -0.66 -1.60; Si -1.24 -2.21 1.85; Si 1.76 -2.21 1.40; O -0.55 2.89 1.19; O -3.26 0.14 0.16; O -2.46 -0.99 -1.97; O 2.55 -2.25 0.00; O 1.23 1.87 2.75"}, "highest_top": {"distance_from_the_lowest_site_Å": 3.4, "film's_bonds_changed_since_then": {"broken": {"Y–O": 9}, "made": {"Y–O": 8, "Si–O": 1}}, "neighbours_Å": "O 1.94, O 2.12, O 2.37, Y 2.75", "guest's_Bader_charge_e": 0.2, "cell's_moment_μB": 0, "highest_filled_level": {"over_the_film's_valence_edge_eV": 3.5, "share_on_the_guest": 0.89}, "film's_strain_energy_eV": -0.01, "atoms_within_3.6_Å_of_the_guest_xyz": "O -0.20 -1.62 -1.04; O 0.36 2.05 -0.43; O 0.74 1.12 1.95; Si 1.47 1.97 0.80; Y 2.20 -1.06 1.27; O -2.61 -0.75 -0.63; O 2.40 -1.19 -1.07; Si 1.23 -1.96 -1.81; Si -1.76 -1.73 -1.68; O -2.25 2.15 -0.15; O 0.51 -1.99 2.43; O 2.92 1.29 0.41; Si -0.98 2.98 -0.81; O -2.49 -1.54 2.04"}, "hops": [{"top_eV": 1.03, "neighbours_at_the_top_Å": "O 1.91, O 1.92, Si 2.30", "next_site_eV": 0.33, "neighbours_there_Å": "O 1.84, O 1.90, Si 2.23", "guest_moves_Å": 0.8, "film's_largest_move_Å": 1.3, "lesser_sites_passed": 1}, {"neighbours_at_the_top_Å": "O 1.94, O 2.12, O 2.37, Y 2.75", "next_site_eV": 0.39, "neighbours_there_Å": "O 1.87, O 1.93, Y 2.67", "guest_moves_Å": 4.6, "film's_largest_move_Å": 1.1, "lesser_sites_passed": 5}, {"top_eV": 1.19, "neighbours_at_the_top_Å": "O 1.94, O 2.15, O 2.46, Y 2.47, Y 2.78", "next_site_eV": 0.55, "neighbours_there_Å": "O 1.85, O 1.87, O 2.22, Y 2.45", "guest_moves_Å": 2.3, "film's_largest_move_Å": 0.6, "lesser_sites_passed": 1}, {"top_eV": 1.04, "neighbours_at_the_top_Å": "O 1.87, O 2.26, O 2.29, O 2.29, Y 2.60", "next_site_eV": 0.37, "neighbours_there_Å": "O 1.88, O 1.88, O 2.45, Y 2.65, Y 3.21", "guest_moves_Å": 1.8, "film's_largest_move_Å": 0.4, "lesser_sites_passed": 1}, {"top_eV": 1.21, "neighbours_at_the_top_Å": "O 1.88, O 2.12, O 2.33, Si 2.33, O 2.39, Y 2.66, Y 3.36", "next_site_eV": 0.66, "neighbours_there_Å": "O 1.84, O 1.93, Y 2.87", "guest_moves_Å": 3.3, "film's_largest_move_Å": 0.7, "lesser_sites_passed": 4}, {"top_eV": 1.4, "neighbours_at_the_top_Å": "O 1.93, O 2.08, O 2.23, Si 2.25, O 2.41, Y 2.87", "next_site_eV": 0.5, "neighbours_there_Å": "O 1.89, O 1.93, Y 2.60, Y 2.84", "guest_moves_Å": 3.2, "film's_largest_move_Å": 1.0, "lesser_sites_passed": 4}], "film's_bonds_changed_at_the_end": {"broken": {"Y–O": 10}, "made": {"Y–O": 7, "Si–O": 1}}, "lasting_change_in_the_film_eV": -0.38}}}, "doubts": ["Some of these results are doubtful; see the notes after them."], "notes_on_the_results": {"doubts": ["At the highest top in cell 2, the state in DD-PBE0 has opposite spins on different atoms, but the structure was found without spin."]}, "run_times": ["further relaxations at one charge, in r²SCAN at the searches' cutoff, in our DFT code, 2 runs (111 atoms): 73 to 78 s each on one H100.", "a stretch of the search for hops, in r²SCAN at the searches' cutoff, in our DFT code, 2 runs (111 atoms): 1,061 to 1,360 s each on one H100.", "bands that could complete a lower chain, in r²SCAN at the searches' cutoff, in our DFT code, 2 runs (111 atoms): 22 to 24 s each on one H100.", "single points in r²SCAN, with the search for lower states, in our DFT code, 7 runs (110 to 111 atoms): 206 to 1,580 s each on 8 vCPUs (AMD EPYC 9755, Intel Xeon Platinum 8488C).", "single points in r²SCAN, then r²SCAN+rVV10, then PBEsol, with the search for lower states, in our DFT code, 6 runs (111 atoms): 379 to 598 s each on 8 vCPUs (AMD EPYC 9755, Intel Xeon 6975P-C).", "single points in HSE06, then DD-PBE0, with the search for lower states, in our DFT code, 6 runs (111 atoms): 41 to 49 s each on one H100.", "relaxations of the film with the guest taken out, in r²SCAN at the searches' cutoff, in our DFT code, 2 runs (110 atoms): 173 to 337 s each on 4 vCPUs (AMD EPYC 9755)."]}